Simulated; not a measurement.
{"formula": "InGa3Sb4", "space_group": "P-43m", "property": "infrared spectrum", "method": {"name": "r²SCAN+rVV10, from the harmonic vibrations at Γ and the Born charges, with the response to a field in r²SCAN", "program": "dft", "known_error": "In our tests of r²SCAN on 200 measured infrared and Raman lines of 41 crystals, half of the frequencies were within 1.6% and nine in ten within 7%, soft ones worst, but no intensity was compared with a measurement."}, "notes": ["By symmetry, the optical modes are A1 + E, seen in Raman spectra alone; 4T2, seen in both Raman and infrared spectra; and 2T1, seen in neither.", "The lines are at their harmonic, transverse frequencies. Stability away from Γ wasn't calculated. Intensities are areas, averaged over directions and for a mole of the formula as it's written. A relative one has the largest as 100, and is null where symmetry forbids the line. Only the main shares of the kinetic energy are given. A line with no motion named may still stretch bonds.", "The remaining notes are on the crystal's structure and ground state.", "With spin–orbit coupling a gap in r²SCAN+rVV10 is usually too narrow, so it needn't be nearer the real one than the gap without."], "caution": "Some of these results are doubtful; see the notes after them.", "structure": {"cell": {"a": 6.211}, "sites": [["In", "1a", 0, 0, 0], ["Ga", "3c", 0, 0.5, 0.5], ["Sb", "4e", 0.2583, 0.2583, 0.2583]], "relaxed_in": "r²SCAN+rVV10", "starting_structure": "an ordered model of a disordered alloy, made by putting other elements into a structure from the Materials Project or the Crystallography Open Database and relaxing it with the learned potential PET-OMat"}, "values": {"infrared_active_lines": 4, "strongest_line_cm-1": null}, "ground_state": {"method": "r²SCAN+rVV10", "program": "dft", "energy_above_hull_meV_per_atom": 14, "magnetic_order": "none"}, "notes_on_the_results": {"notes": ["In r²SCAN+rVV10 the least direct gap is only 0.19 eV, which is too small for us to rely on the response to a field. So the spectrum's numbers are only as calculated, and none but the number of lines counts as a value.", "The Born charges, as means over directions and each element's atoms, are 1.95 for In, 1.86 for Ga and −1.88 for Sb. A flat surface's strongest phonon polariton, at which the permittivity is −1, lies at 223 cm⁻¹.", "The highest longitudinal wave lies at 224 cm⁻¹.", "Spin–orbit coupling closes the gap in r²SCAN+rVV10, so these values, which leave it out, may be far off.", "The remaining notes are on the crystal's structure and ground state.", "In r²SCAN+rVV10, a gap as narrow as this crystal's is often half the real one, or less."]}, "run_times": {"this_property": ["r²SCAN+rVV10 finite-difference Γ-point phonons with their ground state (8 atoms, 256 k-points): 40 s on 16 vCPUs (AMD EPYC).", "r²SCAN DFPT permittivity and Born charges with their ground state (8 atoms, 256 k-points, 14×14×14 k-mesh for the density and further k-points of its own for the field's response): 31 s on 16 vCPUs (AMD EPYC).", "Together these used 19 vCPU-minutes."]}}